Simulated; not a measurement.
{"formula": "Sr4Nb3VO12", "space_group": "Im-3m", "property": "core-level shift in X-ray photoemission", "of": {"line": "V 2p", "reference": "vanadium, in space group 229"}, "method": {"name": "r²SCAN without a U or spin–orbit coupling, with a core electron lifted to the Fermi level on one atom in a supercell of 40 atoms, and the valence electrons relaxed (ΔSCF). Our own script subtracts the reference crystal's result", "program": "VASP 6.6.1", "known_error": "Our only tests on magnets were ten lines of Fe, Co, Ni, NiO, Co₃Sn₂S₂, CuBi₂O₄ and VN (to which r²SCAN gives moments), of which divalent Cu's lay 1.5 eV below the measured one, and the others from 0.7 below to 0.4 above, while in ionic oxides without moments most lines were about 1 eV too high."}, "notes": ["A positive shift is a higher binding energy than the reference's. The initial-state part is from the level's depth in the ground state, and the screening part is positive where the hole is screened less well than in the reference. Satellites, vibrations and surfaces are left out.", "The level's depth is from the crystal's own cell, and the screening part from two runs of the supercell with the same settings, with the hole and without. There the hole's atom is a species of its own, and the others may have softer PAW files.", "The reference was calculated at its measured structure.", "The remaining notes are on the crystal's structure and ground state.", "r²SCAN+U can choose the wrong magnetic order, or give one to a crystal that really has none."], "caution": "Some of these results are doubtful; see the notes after them.", "values": {"binding_energy_from_the_fermi_level_eV": 512.86, "binding_energy_shift_eV": 0.76, "initial_state_part_eV": 0.25, "screening_part_eV": 0.52, "counted_from": "the Fermi level", "reference_counted_from": "the Fermi level"}, "structure": {"cell": {"a": 8.025}, "sites": [["Sr", "8c", 0.25, 0.25, 0.25], ["Nb", "6b", 0, 0.5, 0.5], ["V", "2a", 0, 0, 0], ["O", "12d", 0.25, 0, 0.5], ["O", "12e", 0.2548, 0, 0]], "relaxed_in": "r²SCAN+U (U = 1 eV on V)", "starting_structure": "a calculated one from the Alexandria database"}, "ground_state": {"method": "r²SCAN+U", "program": "our DFT code", "energy_above_hull_meV_per_atom": 0, "magnetic_order": "antiferromagnetic", "kind_of_order_is_decided_in_this_method": false}, "notes_on_the_results": {"notes": ["The spins were started in the crystal's antiferromagnetic order, but without its U. The reference, vanadium, is calculated with no moments allowed, so any shift includes what the moments themselves do. The calculated moment on V, if it is real, would split the line into a multiplet. That is left out, since the level is averaged over both spins, so a spectrum's tallest peak may lie elsewhere. The hole changes its atom's valence moment from 1.7 to 2.3 μB. A real line then has satellites, and this is the energy of its best screened part.", "A magnetic oxide or halide that has no gap here may be a false metal, whose orbitals can rearrange throughout the supercell once the hole lowers the symmetry, and so make the hole too cheap. A cell of 80 atoms gives the same cost within 0.2 eV, which shows no sign of such a rearrangement. It doesn't tell whether the real crystal has a gap.", "The remaining notes are on the crystal's structure and ground state.", "The magnetic order is undecided, since the lowest states are too close to rank with confidence.", "The V ions lie on a symmetry axis and, by a rough count from the net moment, may have their d level partly filled. Uniform strains that split it led to no clearly lower state, but no run started from a Jahn–Teller distortion that alternates from ion to ion. So r²SCAN+U could have missed a gap that needs such a distortion, or an order of the orbitals or charges.", "The crystal comes out as a metal with its U, which suits insulators: a U favours moments, and an order of charges or orbitals that would open a gap can be missed."]}, "run_times": {"this_property": ["VASP, r²SCAN ground state with its core levels, 2 runs: 14 s (1 atom, 25×25×25 k-mesh) and 21 min (40 atoms, 256 k-points, spin-polarised) on 16 vCPUs (AMD EPYC).", "VASP, r²SCAN ΔSCF core-level binding energy from a ground state and a core-hole run, 3 runs: from 2.9 min (27 atoms, 4×4×4 k-mesh) to 57 min (80 atoms, 3×3×3 k-mesh, spin-polarised) on 16 vCPUs, summing to 68 min.", "Together these used 24 vCPU-hours.", "Its runs, timed or not, include those on its reference."]}}